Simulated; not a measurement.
{"series": "XPS lines: the Si vacancy in a stack of Si₀.₅Ge₀.₅ on Si(001), by its depth at interface 1, the (001) interface of Si₀.₅Ge₀.₅ under Si", "what_changes": "its depth. The atom with the hole differs too, as each member says", "about": "These values are gathered from the members' own records, and the series may have further members that aren't given here. A pair of members is compared in the methods that have both. The methods disagree on it if two put it in opposite orders, each by more than any stated margin, and it's otherwise too close to tell if one is within that margin. Signs are counted likewise. A percentage is null where the mean size is within the margin. Agreement between methods doesn't show that they're right.", "quantities": [{"quantity": "the change that the defect makes in an atom's Ge 2p binding energy, in eV, with the defect in charge −2", "methods_and_checks": ["XPS binding energies by ΔSCF in VASP 6.6.1, with plane waves to 420 eV and PAW potentials, in the screened hybrid HSE06, the meta-GGA r²SCAN and the GGA PBEsol, each self-consistent. A binding energy is the total energy with one core electron taken from one atom, less the ground state's, with the atoms held. The valence electrons relax about the hole. The hole is spherical and has no spin, and the other core electrons are frozen, so there are no multiplets, spin–orbit splittings, satellites or widths. The structures were relaxed beforehand in our DFT code's HSE06. The runs have the one k-point (¼, ¼, ¼). The electron leaves the cell, and the hole's periodic images are removed by this study's own solution of Komsa and Pasquarello's model, with the layers' calculated optical permittivities. That leaves a lone hole at its nearest interface, with the thick layer on each side going on for ever, and with any layer of under 8.5 Å between them as it is. No layer has free carriers. The defect has the lowest form that a search found near its site, from starts that were built by rule or proposed by learned potentials. It's named as it was built, and its bonds show what it became. Only a few of the added and near atoms have a hole. Most near ones were picked for a bond to an added atom or for the largest change of their potential in our DFT code, so they aren't typical. Each charge has the spin that a search for lower electronic states found in our DFT code, and keeps it with the hole. Of the charges that stayed at the defect, those given are up to three that HSE06 has lowest as the Fermi level crosses the gap of Si₀.₅Ge₀.₅, with the one at its top, and the neutral one of a bare O vacancy. None under −4 was tried, and those over +4 only for some impurities and added protons. The defect's own images are removed by that model too, with static permittivities, and its cell is lined up with the clean stack at the far atoms. Each binding energy is calculated as a difference from the same line in a gas. A shift uses no measured value. The valence edge of Si₀.₅Ge₀.₅ is its bulk's, at the layer's middle in the clean stack, in each functional's own bands, and a crystal's includes spin–orbit coupling. Its distance from this cell's last filled level is our DFT code's, with r²SCAN's for PBEsol. A measurement from the Fermi level is higher by that level's height over the edge. Against measurements, this study's HSE06 values (r²SCAN's at metals) were off on average by 0.32 eV (28.4%) in 55 shifts of atoms at interfaces or defects (with the right sign in 50 of the 51 of 0.3 eV or more), 0.33 eV (12.1%) in 16 shifts between layers (with the right sign in 16 of the 16 of 0.3 eV or more) and 0.42 eV (42% of a typical shift of 1 eV) in 38 lines counted from another element's or from a metal's Fermi level. Our marks are 25% with nine right signs in ten for each of the first two groups, and 0.5 eV for the third. By those, the first misses. Without GeO₂'s values, whose miss led us to change Ge's PAW file, the first group was 0.29 eV (26.6%) off, and the first misses. 49 more measured values have no calculated one. A measured peak's assignment to a bonding is itself often inferred, and some were measured on another shell, as Ga's and Ge's 3d. Of the shifts in the first two groups, Ge's 5 were 0.70 eV (39%) off, too small. As a test of the frozen core, HSE06's shifts between gas molecules were set against all-electron ΔSCF in PySCF: Ge 2p was, on average over 4 shifts, 0.04 eV (1%) too large. Each value is one atom's, in one small model, and atoms of one bonding differ by a few tenths of an eV in a glass. The core is frozen but for the hole."], "members": [{"member": "a vacancy of Si (built at Si66), 7.7 Å into the Si₀.₅Ge₀.₅ from interface 1: Ge56, 2.0 Å from the defect's centre, with bonds to three Si", "note": "With the defect in charge −2, in a cell of twice the area, where it may have relaxed to another form, the potential at these atoms differs by up to 0.37 eV in our DFT code's HSE06. Going by the potential at this atom in our DFT code's HSE06, a cell of twice the area would add -0.26 eV to its line.", "HSE06": -1.07, "r²SCAN": -1.04, "PBEsol": -0.88}, {"member": "a vacancy of Si (built at Si83), 4.9 Å into the Si₀.₅Ge₀.₅ from interface 1: Ge73, 2.0 Å from the defect's centre, with bonds to two Ge and one Si", "HSE06": -1.15, "r²SCAN": -1.12}, {"member": "a vacancy of Si (built at Si83), 4.9 Å into the Si₀.₅Ge₀.₅ from interface 1: Ge79, 2.0 Å from the defect's centre, with bonds to two Ge and one Si", "HSE06": -1.16, "r²SCAN": -1.13}, {"member": "a vacancy of Si (built at Si94), 3.5 Å into the Si₀.₅Ge₀.₅ from interface 1: Ge119, 3.6 Å from the defect's centre, with bonds to four Si", "HSE06": -0.84, "r²SCAN": -0.83, "PBEsol": -0.72}, {"member": "a vacancy of Si (built at Si94), 3.5 Å into the Si₀.₅Ge₀.₅ from interface 1: Ge87, 2.1 Å from the defect's centre, with bonds to two Ge and one Si", "HSE06": -0.99, "r²SCAN": -0.96, "PBEsol": -0.84}, {"member": "a vacancy of Si (built at Si104), 2.1 Å into the Si₀.₅Ge₀.₅ from interface 1: Ge119, 2.2 Å from the defect's centre, with bonds to four Si", "HSE06": -0.85, "r²SCAN": -0.83, "PBEsol": -0.73}, {"member": "a vacancy of Si (built at Si104), 2.1 Å into the Si₀.₅Ge₀.₅ from interface 1: Ge87, 3.6 Å from the defect's centre, with bonds to two Ge and one Si", "HSE06": -0.97, "r²SCAN": -0.95, "PBEsol": -0.83}, {"member": "a vacancy of Si (built at Si113), 0.7 Å into the Si₀.₅Ge₀.₅ from interface 1: Ge103, 2.0 Å from the defect's centre, with bonds to two Ge and one Si", "note": "Going by the potential at this atom in our DFT code's HSE06, a cell of twice the area would add -0.23 eV to its line.", "HSE06": -1.06, "r²SCAN": -1.03, "PBEsol": -0.89}, {"member": "a vacancy of Si (built at Si113), 0.7 Å into the Si₀.₅Ge₀.₅ from interface 1: Ge106, 2.1 Å from the defect's centre, with bonds to three Si", "HSE06": -1.31, "r²SCAN": -1.28, "PBEsol": -1.11}, {"member": "a vacancy of Si (built at Si134), 2.0 Å into the Si from interface 1: Ge119, 3.5 Å from the defect's centre, with bonds to three Si", "HSE06": -1.08, "r²SCAN": -1.06, "PBEsol": -0.93}], "agreement": {"margin": 0.1, "all methods": {"on_each_member's_sign": {"agree": 10, "disagree": 0}, "on_each_pair's_order": {"agree": 26, "disagree": 0, "too_close_to_tell": 19}}, "r²SCAN against HSE06": {"on_each_member's_sign": {"agree": 10, "disagree": 0}, "on_each_pair's_order": {"agree": 28, "disagree": 0, "too_close_to_tell": 17}, "mean_difference": 0.025, "mean_absolute_difference_as_percent_of_the_mean_size": 2.4, "mean_absolute_difference_in_changes_between_members_as_percent_of_their_mean_size": 4.4}, "PBEsol against HSE06": {"on_each_member's_sign": {"agree": 8, "disagree": 0}, "on_each_pair's_order": {"agree": 16, "disagree": 0, "too_close_to_tell": 12}, "mean_difference": 0.155, "mean_absolute_difference_as_percent_of_the_mean_size": 15.2, "mean_absolute_difference_in_changes_between_members_as_percent_of_their_mean_size": 20.8}}}, {"quantity": "the change that the defect makes in an atom's Ge 2p binding energy, in eV, with the defect in charge 0", "methods_and_checks": ["XPS binding energies by ΔSCF in VASP 6.6.1, with plane waves to 420 eV and PAW potentials, in the screened hybrid HSE06, the meta-GGA r²SCAN and the GGA PBEsol, each self-consistent. A binding energy is the total energy with one core electron taken from one atom, less the ground state's, with the atoms held. The valence electrons relax about the hole. The hole is spherical and has no spin, and the other core electrons are frozen, so there are no multiplets, spin–orbit splittings, satellites or widths. The structures were relaxed beforehand in our DFT code's HSE06. The runs have the one k-point (¼, ¼, ¼). The electron leaves the cell, and the hole's periodic images are removed by this study's own solution of Komsa and Pasquarello's model, with the layers' calculated optical permittivities. That leaves a lone hole at its nearest interface, with the thick layer on each side going on for ever, and with any layer of under 8.5 Å between them as it is. No layer has free carriers. The defect has the lowest form that a search found near its site, from starts that were built by rule or proposed by learned potentials. It's named as it was built, and its bonds show what it became. Only a few of the added and near atoms have a hole. Most near ones were picked for a bond to an added atom or for the largest change of their potential in our DFT code, so they aren't typical. Each charge has the spin that a search for lower electronic states found in our DFT code, and keeps it with the hole. Of the charges that stayed at the defect, those given are up to three that HSE06 has lowest as the Fermi level crosses the gap of Si₀.₅Ge₀.₅, with the one at its top, and the neutral one of a bare O vacancy. None under −4 was tried, and those over +4 only for some impurities and added protons. The defect's own images are removed by that model too, with static permittivities, and its cell is lined up with the clean stack at the far atoms. Each binding energy is calculated as a difference from the same line in a gas. A shift uses no measured value. The valence edge of Si₀.₅Ge₀.₅ is its bulk's, at the layer's middle in the clean stack, in each functional's own bands, and a crystal's includes spin–orbit coupling. Its distance from this cell's last filled level is our DFT code's, with r²SCAN's for PBEsol. A measurement from the Fermi level is higher by that level's height over the edge. Against measurements, this study's HSE06 values (r²SCAN's at metals) were off on average by 0.32 eV (28.4%) in 55 shifts of atoms at interfaces or defects (with the right sign in 50 of the 51 of 0.3 eV or more), 0.33 eV (12.1%) in 16 shifts between layers (with the right sign in 16 of the 16 of 0.3 eV or more) and 0.42 eV (42% of a typical shift of 1 eV) in 38 lines counted from another element's or from a metal's Fermi level. Our marks are 25% with nine right signs in ten for each of the first two groups, and 0.5 eV for the third. By those, the first misses. Without GeO₂'s values, whose miss led us to change Ge's PAW file, the first group was 0.29 eV (26.6%) off, and the first misses. 49 more measured values have no calculated one. A measured peak's assignment to a bonding is itself often inferred, and some were measured on another shell, as Ga's and Ge's 3d. Of the shifts in the first two groups, Ge's 5 were 0.70 eV (39%) off, too small. As a test of the frozen core, HSE06's shifts between gas molecules were set against all-electron ΔSCF in PySCF: Ge 2p was, on average over 4 shifts, 0.04 eV (1%) too large. Each value is one atom's, in one small model, and atoms of one bonding differ by a few tenths of an eV in a glass. The core is frozen but for the hole."], "members": [{"member": "a vacancy of Si (built at Si66), 7.7 Å into the Si₀.₅Ge₀.₅ from interface 1: Ge56, 2.1 Å from the defect's centre, with bonds to three Si", "HSE06": -0.08, "r²SCAN": -0.2, "PBEsol": -0.21}, {"member": "a vacancy of Si (built at Si83), 4.9 Å into the Si₀.₅Ge₀.₅ from interface 1: Ge73, 2.1 Å from the defect's centre, with bonds to two Ge and one Si", "HSE06": -0.06, "r²SCAN": -0.17, "PBEsol": -0.19}, {"member": "a vacancy of Si (built at Si83), 4.9 Å into the Si₀.₅Ge₀.₅ from interface 1: Ge79, 2.1 Å from the defect's centre, with bonds to two Ge and one Si", "HSE06": -0.07, "r²SCAN": -0.19, "PBEsol": -0.2}, {"member": "a vacancy of Si (built at Si94), 3.5 Å into the Si₀.₅Ge₀.₅ from interface 1: Ge119, 3.9 Å from the defect's centre, with bonds to four Si", "HSE06": -0.11, "r²SCAN": -0.12, "PBEsol": -0.13}, {"member": "a vacancy of Si (built at Si94), 3.5 Å into the Si₀.₅Ge₀.₅ from interface 1: Ge87, 2.0 Å from the defect's centre, with bonds to two Ge and one Si", "HSE06": -0.05, "r²SCAN": -0.17, "PBEsol": -0.19}, {"member": "a vacancy of Si (built at Si104), 2.1 Å into the Si₀.₅Ge₀.₅ from interface 1: Ge119, 2.1 Å from the defect's centre, with bonds to three Si", "HSE06": -0.1, "r²SCAN": -0.25, "PBEsol": -0.27}, {"member": "a vacancy of Si (built at Si104), 2.1 Å into the Si₀.₅Ge₀.₅ from interface 1: Ge87, 3.9 Å from the defect's centre, with bonds to two Ge and two Si", "HSE06": -0.1, "r²SCAN": -0.12, "PBEsol": -0.12}, {"member": "a vacancy of Si (built at Si113), 0.7 Å into the Si₀.₅Ge₀.₅ from interface 1: Ge103, 2.1 Å from the defect's centre, with bonds to two Ge and one Si", "HSE06": -0.09, "r²SCAN": -0.22}, {"member": "a vacancy of Si (built at Si113), 0.7 Å into the Si₀.₅Ge₀.₅ from interface 1: Ge106, 2.1 Å from the defect's centre, with bonds to three Si", "HSE06": -0.12, "r²SCAN": -0.26}, {"member": "a vacancy of Si (built at Si134), 2.0 Å into the Si from interface 1: Ge119, 3.9 Å from the defect's centre, with bonds to four Si", "HSE06": -0.1, "r²SCAN": -0.12, "PBEsol": -0.12}], "agreement": {"margin": 0.1, "all methods": {"on_each_member's_sign": {"agree": 2, "disagree": 0, "too_close_to_tell": 8}, "on_each_pair's_order": {"agree": 0, "disagree": 0, "too_close_to_tell": 45}}, "r²SCAN against HSE06": {"on_each_member's_sign": {"agree": 2, "disagree": 0, "too_close_to_tell": 8}, "on_each_pair's_order": {"agree": 0, "disagree": 0, "too_close_to_tell": 45}, "mean_difference": -0.094, "mean_absolute_difference_as_percent_of_the_mean_size": null, "mean_absolute_difference_in_changes_between_members_as_percent_of_their_mean_size": null}, "PBEsol against HSE06": {"on_each_member's_sign": {"agree": 1, "disagree": 0, "too_close_to_tell": 7}, "on_each_pair's_order": {"agree": 0, "disagree": 0, "too_close_to_tell": 28}, "mean_difference": -0.095, "mean_absolute_difference_as_percent_of_the_mean_size": null, "mean_absolute_difference_in_changes_between_members_as_percent_of_their_mean_size": null}}}, {"quantity": "the change that the defect makes in an atom's Ge 2p binding energy, in eV, with the defect in charge −1", "methods_and_checks": ["XPS binding energies by ΔSCF in VASP 6.6.1, with plane waves to 420 eV and PAW potentials, in the screened hybrid HSE06, the meta-GGA r²SCAN and the GGA PBEsol, each self-consistent. A binding energy is the total energy with one core electron taken from one atom, less the ground state's, with the atoms held. The valence electrons relax about the hole. The hole is spherical and has no spin, and the other core electrons are frozen, so there are no multiplets, spin–orbit splittings, satellites or widths. The structures were relaxed beforehand in our DFT code's HSE06. The runs have the one k-point (¼, ¼, ¼). The electron leaves the cell, and the hole's periodic images are removed by this study's own solution of Komsa and Pasquarello's model, with the layers' calculated optical permittivities. That leaves a lone hole at its nearest interface, with the thick layer on each side going on for ever, and with any layer of under 8.5 Å between them as it is. No layer has free carriers. The defect has the lowest form that a search found near its site, from starts that were built by rule or proposed by learned potentials. It's named as it was built, and its bonds show what it became. Only a few of the added and near atoms have a hole. Most near ones were picked for a bond to an added atom or for the largest change of their potential in our DFT code, so they aren't typical. Each charge has the spin that a search for lower electronic states found in our DFT code, and keeps it with the hole. Of the charges that stayed at the defect, those given are up to three that HSE06 has lowest as the Fermi level crosses the gap of Si₀.₅Ge₀.₅, with the one at its top, and the neutral one of a bare O vacancy. None under −4 was tried, and those over +4 only for some impurities and added protons. The defect's own images are removed by that model too, with static permittivities, and its cell is lined up with the clean stack at the far atoms. Each binding energy is calculated as a difference from the same line in a gas. A shift uses no measured value. The valence edge of Si₀.₅Ge₀.₅ is its bulk's, at the layer's middle in the clean stack, in each functional's own bands, and a crystal's includes spin–orbit coupling. Its distance from this cell's last filled level is our DFT code's, with r²SCAN's for PBEsol. A measurement from the Fermi level is higher by that level's height over the edge. Against measurements, this study's HSE06 values (r²SCAN's at metals) were off on average by 0.32 eV (28.4%) in 55 shifts of atoms at interfaces or defects (with the right sign in 50 of the 51 of 0.3 eV or more), 0.33 eV (12.1%) in 16 shifts between layers (with the right sign in 16 of the 16 of 0.3 eV or more) and 0.42 eV (42% of a typical shift of 1 eV) in 38 lines counted from another element's or from a metal's Fermi level. Our marks are 25% with nine right signs in ten for each of the first two groups, and 0.5 eV for the third. By those, the first misses. Without GeO₂'s values, whose miss led us to change Ge's PAW file, the first group was 0.29 eV (26.6%) off, and the first misses. 49 more measured values have no calculated one. A measured peak's assignment to a bonding is itself often inferred, and some were measured on another shell, as Ga's and Ge's 3d. Of the shifts in the first two groups, Ge's 5 were 0.70 eV (39%) off, too small. As a test of the frozen core, HSE06's shifts between gas molecules were set against all-electron ΔSCF in PySCF: Ge 2p was, on average over 4 shifts, 0.04 eV (1%) too large. Each value is one atom's, in one small model, and atoms of one bonding differ by a few tenths of an eV in a glass. The core is frozen but for the hole."], "members": [{"member": "a vacancy of Si (built at Si66), 7.7 Å into the Si₀.₅Ge₀.₅ from interface 1: Ge56, 2.1 Å from the defect's centre, with bonds to three Si", "HSE06": -0.84, "r²SCAN": -0.86, "PBEsol": -0.74}, {"member": "a vacancy of Si (built at Si83), 4.9 Å into the Si₀.₅Ge₀.₅ from interface 1: Ge73, 2.1 Å from the defect's centre, with bonds to two Ge and one Si", "HSE06": -0.74, "r²SCAN": -0.76, "PBEsol": -0.66}, {"member": "a vacancy of Si (built at Si83), 4.9 Å into the Si₀.₅Ge₀.₅ from interface 1: Ge79, 2.1 Å from the defect's centre, with bonds to two Ge and one Si", "HSE06": -0.73, "r²SCAN": -0.75, "PBEsol": -0.66}, {"member": "a vacancy of Si (built at Si94), 3.5 Å into the Si₀.₅Ge₀.₅ from interface 1: Ge119, 3.8 Å from the defect's centre, with bonds to four Si", "HSE06": -0.42, "r²SCAN": -0.41, "PBEsol": -0.36}, {"member": "a vacancy of Si (built at Si94), 3.5 Å into the Si₀.₅Ge₀.₅ from interface 1: Ge87, 2.0 Å from the defect's centre, with bonds to two Ge and one Si", "note": "In r²SCAN and PBEsol the hole on Ge87 in charge −1 moves the unpaired electrons among the defect's atoms, which is counted in its screening, though sudden photoemission need not do that.", "r²SCAN": -0.4, "PBEsol": -0.39}, {"member": "a vacancy of Si (built at Si104), 2.1 Å into the Si₀.₅Ge₀.₅ from interface 1: Ge119, 2.0 Å from the defect's centre, with bonds to three Si", "HSE06": -0.91, "r²SCAN": -0.92, "PBEsol": -0.8}, {"member": "a vacancy of Si (built at Si104), 2.1 Å into the Si₀.₅Ge₀.₅ from interface 1: Ge87, 3.9 Å from the defect's centre, with bonds to two Ge and two Si", "HSE06": -0.32, "r²SCAN": -0.32, "PBEsol": -0.29}, {"member": "a vacancy of Si (built at Si113), 0.7 Å into the Si₀.₅Ge₀.₅ from interface 1: Ge103, 2.0 Å from the defect's centre, with bonds to two Ge and one Si", "HSE06": -0.8, "r²SCAN": -0.81, "PBEsol": -0.71}, {"member": "a vacancy of Si (built at Si113), 0.7 Å into the Si₀.₅Ge₀.₅ from interface 1: Ge106, 2.1 Å from the defect's centre, with bonds to three Si", "note": "In HSE06 and r²SCAN the hole on Ge106 in charge −1 moves the unpaired electrons among the defect's atoms, which is counted in its screening, though sudden photoemission need not do that.", "HSE06": -0.84, "r²SCAN": -0.86}], "agreement": {"margin": 0.1, "all methods": {"on_each_member's_sign": {"agree": 9, "disagree": 0}, "on_each_pair's_order": {"agree": 20, "disagree": 0, "too_close_to_tell": 15}}, "HSE06 against r²SCAN": {"on_each_member's_sign": {"agree": 8, "disagree": 0}, "on_each_pair's_order": {"agree": 17, "disagree": 0, "too_close_to_tell": 11}, "mean_difference": 0.0113, "mean_absolute_difference_as_percent_of_the_mean_size": 1.9, "mean_absolute_difference_in_changes_between_members_as_percent_of_their_mean_size": 5.1}, "PBEsol against r²SCAN": {"on_each_member's_sign": {"agree": 8, "disagree": 0}, "on_each_pair's_order": {"agree": 17, "disagree": 0, "too_close_to_tell": 11}, "mean_difference": 0.0775, "mean_absolute_difference_as_percent_of_the_mean_size": 11.9, "mean_absolute_difference_in_changes_between_members_as_percent_of_their_mean_size": 17.9}}}, {"quantity": "the change that the defect makes in an atom's Si 2p binding energy, in eV, with the defect in charge −2", "methods_and_checks": ["XPS binding energies by ΔSCF in VASP 6.6.1, with plane waves to 420 eV and PAW potentials, in the screened hybrid HSE06, the meta-GGA r²SCAN and the GGA PBEsol, each self-consistent. A binding energy is the total energy with one core electron taken from one atom, less the ground state's, with the atoms held. The valence electrons relax about the hole. The hole is spherical and has no spin, and the other core electrons are frozen, so there are no multiplets, spin–orbit splittings, satellites or widths. The structures were relaxed beforehand in our DFT code's HSE06. The runs have the one k-point (¼, ¼, ¼). The electron leaves the cell, and the hole's periodic images are removed by this study's own solution of Komsa and Pasquarello's model, with the layers' calculated optical permittivities. That leaves a lone hole at its nearest interface, with the thick layer on each side going on for ever, and with any layer of under 8.5 Å between them as it is. No layer has free carriers. The defect has the lowest form that a search found near its site, from starts that were built by rule or proposed by learned potentials. It's named as it was built, and its bonds show what it became. Only a few of the added and near atoms have a hole. Most near ones were picked for a bond to an added atom or for the largest change of their potential in our DFT code, so they aren't typical. Each charge has the spin that a search for lower electronic states found in our DFT code, and keeps it with the hole. Of the charges that stayed at the defect, those given are up to three that HSE06 has lowest as the Fermi level crosses the gap of Si₀.₅Ge₀.₅, with the one at its top, and the neutral one of a bare O vacancy. None under −4 was tried, and those over +4 only for some impurities and added protons. The defect's own images are removed by that model too, with static permittivities, and its cell is lined up with the clean stack at the far atoms. Each binding energy is calculated as a difference from the same line in a gas, and put on an absolute scale by the measured Si 2p at 107.3 eV in SiH₄ (as given in Ozaki, arXiv:1607.05544, 2016). A shift uses no measured value. The valence edge of Si₀.₅Ge₀.₅ is its bulk's, at the layer's middle in the clean stack, in each functional's own bands, and a crystal's includes spin–orbit coupling. Its distance from this cell's last filled level is our DFT code's, with r²SCAN's for PBEsol. A measurement from the Fermi level is higher by that level's height over the edge. Against measurements, this study's HSE06 values (r²SCAN's at metals) were off on average by 0.32 eV (28.4%) in 55 shifts of atoms at interfaces or defects (with the right sign in 50 of the 51 of 0.3 eV or more), 0.33 eV (12.1%) in 16 shifts between layers (with the right sign in 16 of the 16 of 0.3 eV or more) and 0.42 eV (42% of a typical shift of 1 eV) in 38 lines counted from another element's or from a metal's Fermi level. Our marks are 25% with nine right signs in ten for each of the first two groups, and 0.5 eV for the third. By those, the first misses. Without GeO₂'s values, whose miss led us to change Ge's PAW file, the first group was 0.29 eV (26.6%) off, and the first misses. 49 more measured values have no calculated one. A measured peak's assignment to a bonding is itself often inferred, and some were measured on another shell, as Ga's and Ge's 3d. Of the shifts in the first two groups, Si's 36 were 0.20 eV (10.8%) off. As a test of the frozen core, HSE06's shifts between gas molecules were set against all-electron ΔSCF in PySCF: Si 2p was, on average over 5 shifts, 0.26 eV (12%) too large. Each value is one atom's, in one small model, and atoms of one bonding differ by a few tenths of an eV in a glass. The core is frozen but for the hole."], "members": [{"member": "a vacancy of Si (built at Si66), 7.7 Å into the Si₀.₅Ge₀.₅ from interface 1: Si77, 2.0 Å from the defect's centre, with bonds to two Si and one Ge", "note": "With the defect in charge −2, in a cell of twice the area, where it may have relaxed to another form, the potential at these atoms differs by up to 0.37 eV in our DFT code's HSE06. Going by the potential at this atom in our DFT code's HSE06, a cell of twice the area would add +0.37 eV to its line.", "HSE06": -0.96, "r²SCAN": -0.95, "PBEsol": -0.8}, {"member": "a vacancy of Si (built at Si66), 7.7 Å into the Si₀.₅Ge₀.₅ from interface 1: Si83, 3.9 Å from the defect's centre, with bonds to two Ge and two Si", "note": "With the defect in charge −2, in a cell of twice the area, where it may have relaxed to another form, the potential at these atoms differs by up to 0.37 eV in our DFT code's HSE06.", "HSE06": -0.74, "r²SCAN": -0.72, "PBEsol": -0.63}, {"member": "a vacancy of Si (built at Si83), 4.9 Å into the Si₀.₅Ge₀.₅ from interface 1: Si98, 1.9 Å from the defect's centre, with bonds to two Si and one Ge", "HSE06": -0.29, "r²SCAN": -0.36, "PBEsol": -0.28}, {"member": "a vacancy of Si (built at Si94), 3.5 Å into the Si₀.₅Ge₀.₅ from interface 1: Si83, 2.0 Å from the defect's centre, with bonds to two Ge and two Si", "HSE06": -0.7, "r²SCAN": -0.69, "PBEsol": -0.58}, {"member": "a vacancy of Si (built at Si104), 2.1 Å into the Si₀.₅Ge₀.₅ from interface 1: Si114, 2.1 Å from the defect's centre, with bonds to four Si", "HSE06": -0.76, "r²SCAN": -0.74, "PBEsol": -0.63}, {"member": "a vacancy of Si (built at Si113), 0.7 Å into the Si₀.₅Ge₀.₅ from interface 1: Si123, 1.7 Å from the defect's centre, with bonds to two Si and one Ge", "HSE06": -0.08, "r²SCAN": -0.18, "PBEsol": -0.14}, {"member": "a vacancy of Si (built at Si134), 2.0 Å into the Si from interface 1: Si127, 2.1 Å from the defect's centre, with bonds to four Si", "HSE06": -0.85, "r²SCAN": -0.84, "PBEsol": -0.73}, {"member": "a vacancy of Si (built at Si143), 3.4 Å into the Si from interface 1: Si133, 2.1 Å from the defect's centre, with bonds to three Si", "HSE06": -0.92, "r²SCAN": -0.9, "PBEsol": -0.77}, {"member": "a vacancy of Si (built at Si143), 3.4 Å into the Si from interface 1: Si148, 3.5 Å from the defect's centre, with bonds to three Si", "HSE06": -0.91, "r²SCAN": -0.88, "PBEsol": -0.75}], "agreement": {"margin": 0.1, "all methods": {"on_each_member's_sign": {"agree": 8, "disagree": 0, "too_close_to_tell": 1}, "on_each_pair's_order": {"agree": 25, "disagree": 0, "too_close_to_tell": 11}}, "r²SCAN against HSE06": {"on_each_member's_sign": {"agree": 8, "disagree": 0, "too_close_to_tell": 1}, "on_each_pair's_order": {"agree": 27, "disagree": 0, "too_close_to_tell": 9}, "mean_difference": -0.00556, "mean_absolute_difference_as_percent_of_the_mean_size": 4.7, "mean_absolute_difference_in_changes_between_members_as_percent_of_their_mean_size": 13.8}, "PBEsol against HSE06": {"on_each_member's_sign": {"agree": 8, "disagree": 0, "too_close_to_tell": 1}, "on_each_pair's_order": {"agree": 25, "disagree": 0, "too_close_to_tell": 11}, "mean_difference": 0.1, "mean_absolute_difference_as_percent_of_the_mean_size": 16.4, "mean_absolute_difference_in_changes_between_members_as_percent_of_their_mean_size": 23.9}}}, {"quantity": "the change that the defect makes in an atom's Si 2p binding energy, in eV, with the defect in charge 0", "methods_and_checks": ["XPS binding energies by ΔSCF in VASP 6.6.1, with plane waves to 420 eV and PAW potentials, in the screened hybrid HSE06, the meta-GGA r²SCAN and the GGA PBEsol, each self-consistent. A binding energy is the total energy with one core electron taken from one atom, less the ground state's, with the atoms held. The valence electrons relax about the hole. The hole is spherical and has no spin, and the other core electrons are frozen, so there are no multiplets, spin–orbit splittings, satellites or widths. The structures were relaxed beforehand in our DFT code's HSE06. The runs have the one k-point (¼, ¼, ¼). The electron leaves the cell, and the hole's periodic images are removed by this study's own solution of Komsa and Pasquarello's model, with the layers' calculated optical permittivities. That leaves a lone hole at its nearest interface, with the thick layer on each side going on for ever, and with any layer of under 8.5 Å between them as it is. No layer has free carriers. The defect has the lowest form that a search found near its site, from starts that were built by rule or proposed by learned potentials. It's named as it was built, and its bonds show what it became. Only a few of the added and near atoms have a hole. Most near ones were picked for a bond to an added atom or for the largest change of their potential in our DFT code, so they aren't typical. Each charge has the spin that a search for lower electronic states found in our DFT code, and keeps it with the hole. Of the charges that stayed at the defect, those given are up to three that HSE06 has lowest as the Fermi level crosses the gap of Si₀.₅Ge₀.₅, with the one at its top, and the neutral one of a bare O vacancy. None under −4 was tried, and those over +4 only for some impurities and added protons. The defect's own images are removed by that model too, with static permittivities, and its cell is lined up with the clean stack at the far atoms. Each binding energy is calculated as a difference from the same line in a gas, and put on an absolute scale by the measured Si 2p at 107.3 eV in SiH₄ (as given in Ozaki, arXiv:1607.05544, 2016). A shift uses no measured value. The valence edge of Si₀.₅Ge₀.₅ is its bulk's, at the layer's middle in the clean stack, in each functional's own bands, and a crystal's includes spin–orbit coupling. Its distance from this cell's last filled level is our DFT code's, with r²SCAN's for PBEsol. A measurement from the Fermi level is higher by that level's height over the edge. Against measurements, this study's HSE06 values (r²SCAN's at metals) were off on average by 0.32 eV (28.4%) in 55 shifts of atoms at interfaces or defects (with the right sign in 50 of the 51 of 0.3 eV or more), 0.33 eV (12.1%) in 16 shifts between layers (with the right sign in 16 of the 16 of 0.3 eV or more) and 0.42 eV (42% of a typical shift of 1 eV) in 38 lines counted from another element's or from a metal's Fermi level. Our marks are 25% with nine right signs in ten for each of the first two groups, and 0.5 eV for the third. By those, the first misses. Without GeO₂'s values, whose miss led us to change Ge's PAW file, the first group was 0.29 eV (26.6%) off, and the first misses. 49 more measured values have no calculated one. A measured peak's assignment to a bonding is itself often inferred, and some were measured on another shell, as Ga's and Ge's 3d. Of the shifts in the first two groups, Si's 36 were 0.20 eV (10.8%) off. As a test of the frozen core, HSE06's shifts between gas molecules were set against all-electron ΔSCF in PySCF: Si 2p was, on average over 5 shifts, 0.26 eV (12%) too large. Each value is one atom's, in one small model, and atoms of one bonding differ by a few tenths of an eV in a glass. The core is frozen but for the hole."], "members": [{"member": "a vacancy of Si (built at Si66), 7.7 Å into the Si₀.₅Ge₀.₅ from interface 1: Si77, 2.1 Å from the defect's centre, with bonds to two Si and one Ge", "HSE06": 0.13, "r²SCAN": 0.01, "PBEsol": 0.0}, {"member": "a vacancy of Si (built at Si66), 7.7 Å into the Si₀.₅Ge₀.₅ from interface 1: Si83, 3.9 Å from the defect's centre, with bonds to two Ge and two Si", "HSE06": -0.14, "r²SCAN": -0.17, "PBEsol": -0.17}, {"member": "a vacancy of Si (built at Si83), 4.9 Å into the Si₀.₅Ge₀.₅ from interface 1: Si98, 2.0 Å from the defect's centre, with bonds to two Si and one Ge", "HSE06": 0.2, "r²SCAN": 0.07, "PBEsol": 0.06}, {"member": "a vacancy of Si (built at Si94), 3.5 Å into the Si₀.₅Ge₀.₅ from interface 1: Si83, 2.0 Å from the defect's centre, with bonds to two Ge and one Si", "HSE06": 0.14, "r²SCAN": 0.01, "PBEsol": 0.0}, {"member": "a vacancy of Si (built at Si113), 0.7 Å into the Si₀.₅Ge₀.₅ from interface 1: Si123, 2.0 Å from the defect's centre, with bonds to two Si and one Ge", "HSE06": 0.18, "r²SCAN": 0.05, "PBEsol": 0.04}, {"member": "a vacancy of Si (built at Si134), 2.0 Å into the Si from interface 1: Si127, 2.1 Å from the defect's centre, with bonds to three Si", "HSE06": -0.09, "r²SCAN": -0.23, "PBEsol": -0.22}, {"member": "a vacancy of Si (built at Si143), 3.4 Å into the Si from interface 1: Si133, 2.1 Å from the defect's centre, with bonds to three Si", "HSE06": 0.01, "r²SCAN": -0.12, "PBEsol": -0.12}, {"member": "a vacancy of Si (built at Si143), 3.4 Å into the Si from interface 1: Si148, 3.9 Å from the defect's centre, with bonds to four Si", "HSE06": -0.15, "r²SCAN": -0.17, "PBEsol": -0.17}], "agreement": {"margin": 0.1, "all methods": {"on_each_member's_sign": {"agree": 2, "disagree": 0, "too_close_to_tell": 6}, "on_each_pair's_order": {"agree": 16, "disagree": 0, "too_close_to_tell": 12}}, "r²SCAN against HSE06": {"on_each_member's_sign": {"agree": 2, "disagree": 0, "too_close_to_tell": 6}, "on_each_pair's_order": {"agree": 16, "disagree": 0, "too_close_to_tell": 12}, "mean_difference": -0.104, "mean_absolute_difference_as_percent_of_the_mean_size": 79.8, "mean_absolute_difference_in_changes_between_members_as_percent_of_their_mean_size": 28.2}, "PBEsol against HSE06": {"on_each_member's_sign": {"agree": 2, "disagree": 0, "too_close_to_tell": 6}, "on_each_pair's_order": {"agree": 16, "disagree": 0, "too_close_to_tell": 12}, "mean_difference": -0.108, "mean_absolute_difference_as_percent_of_the_mean_size": 82.7, "mean_absolute_difference_in_changes_between_members_as_percent_of_their_mean_size": 29.2}}}, {"quantity": "the change that the defect makes in an atom's Si 2p binding energy, in eV, with the defect in charge −1", "methods_and_checks": ["XPS binding energies by ΔSCF in VASP 6.6.1, with plane waves to 420 eV and PAW potentials, in the screened hybrid HSE06, the meta-GGA r²SCAN and the GGA PBEsol, each self-consistent. A binding energy is the total energy with one core electron taken from one atom, less the ground state's, with the atoms held. The valence electrons relax about the hole. The hole is spherical and has no spin, and the other core electrons are frozen, so there are no multiplets, spin–orbit splittings, satellites or widths. The structures were relaxed beforehand in our DFT code's HSE06. The runs have the one k-point (¼, ¼, ¼). The electron leaves the cell, and the hole's periodic images are removed by this study's own solution of Komsa and Pasquarello's model, with the layers' calculated optical permittivities. That leaves a lone hole at its nearest interface, with the thick layer on each side going on for ever, and with any layer of under 8.5 Å between them as it is. No layer has free carriers. The defect has the lowest form that a search found near its site, from starts that were built by rule or proposed by learned potentials. It's named as it was built, and its bonds show what it became. Only a few of the added and near atoms have a hole. Most near ones were picked for a bond to an added atom or for the largest change of their potential in our DFT code, so they aren't typical. Each charge has the spin that a search for lower electronic states found in our DFT code, and keeps it with the hole. Of the charges that stayed at the defect, those given are up to three that HSE06 has lowest as the Fermi level crosses the gap of Si₀.₅Ge₀.₅, with the one at its top, and the neutral one of a bare O vacancy. None under −4 was tried, and those over +4 only for some impurities and added protons. The defect's own images are removed by that model too, with static permittivities, and its cell is lined up with the clean stack at the far atoms. Each binding energy is calculated as a difference from the same line in a gas, and put on an absolute scale by the measured Si 2p at 107.3 eV in SiH₄ (as given in Ozaki, arXiv:1607.05544, 2016). A shift uses no measured value. The valence edge of Si₀.₅Ge₀.₅ is its bulk's, at the layer's middle in the clean stack, in each functional's own bands, and a crystal's includes spin–orbit coupling. Its distance from this cell's last filled level is our DFT code's, with r²SCAN's for PBEsol. A measurement from the Fermi level is higher by that level's height over the edge. Against measurements, this study's HSE06 values (r²SCAN's at metals) were off on average by 0.32 eV (28.4%) in 55 shifts of atoms at interfaces or defects (with the right sign in 50 of the 51 of 0.3 eV or more), 0.33 eV (12.1%) in 16 shifts between layers (with the right sign in 16 of the 16 of 0.3 eV or more) and 0.42 eV (42% of a typical shift of 1 eV) in 38 lines counted from another element's or from a metal's Fermi level. Our marks are 25% with nine right signs in ten for each of the first two groups, and 0.5 eV for the third. By those, the first misses. Without GeO₂'s values, whose miss led us to change Ge's PAW file, the first group was 0.29 eV (26.6%) off, and the first misses. 49 more measured values have no calculated one. A measured peak's assignment to a bonding is itself often inferred, and some were measured on another shell, as Ga's and Ge's 3d. Of the shifts in the first two groups, Si's 36 were 0.20 eV (10.8%) off. As a test of the frozen core, HSE06's shifts between gas molecules were set against all-electron ΔSCF in PySCF: Si 2p was, on average over 5 shifts, 0.26 eV (12%) too large. Each value is one atom's, in one small model, and atoms of one bonding differ by a few tenths of an eV in a glass. The core is frozen but for the hole."], "members": [{"member": "a vacancy of Si (built at Si66), 7.7 Å into the Si₀.₅Ge₀.₅ from interface 1: Si83, 3.9 Å from the defect's centre, with bonds to two Ge and two Si", "HSE06": -0.37, "r²SCAN": -0.38, "PBEsol": -0.35}, {"member": "a vacancy of Si (built at Si83), 4.9 Å into the Si₀.₅Ge₀.₅ from interface 1: Si98, 1.9 Å from the defect's centre, with bonds to two Si and one Ge", "note": "In PBEsol the hole on Si98 in charge −1 moves the unpaired electrons among the defect's atoms, which is counted in its screening, though sudden photoemission need not do that.", "PBEsol": -0.11}, {"member": "a vacancy of Si (built at Si104), 2.1 Å into the Si₀.₅Ge₀.₅ from interface 1: Si114, 2.1 Å from the defect's centre, with bonds to three Si", "note": "In HSE06, r²SCAN and PBEsol the hole on Si114 in charge −1 moves the unpaired electrons among the defect's atoms, which is counted in its screening, though sudden photoemission need not do that.", "HSE06": -0.83, "r²SCAN": -0.83, "PBEsol": -0.71}, {"member": "a vacancy of Si (built at Si113), 0.7 Å into the Si₀.₅Ge₀.₅ from interface 1: Si123, 2.0 Å from the defect's centre, with bonds to two Si and one Ge", "note": "In HSE06 and PBEsol the hole on Si123 in charge −1 moves the unpaired electrons among the defect's atoms, which is counted in its screening, though sudden photoemission need not do that.", "HSE06": -0.03, "PBEsol": -0.11}, {"member": "a vacancy of Si (built at Si143), 3.4 Å into the Si from interface 1: Si133, 2.3 Å from the defect's centre, with bonds to four Si", "note": "With the defect in charge −1, a neighbouring Si has moved into the vacant site; Si138 has moved onto the site of Si143.", "HSE06": -0.34, "r²SCAN": -0.36, "PBEsol": -0.34}], "agreement": {"margin": 0.1, "all methods": {"on_each_member's_sign": {"agree": 3, "disagree": 0, "too_close_to_tell": 1}, "on_each_pair's_order": {"agree": 5, "disagree": 0, "too_close_to_tell": 1}}, "HSE06 against PBEsol": {"on_each_member's_sign": {"agree": 3, "disagree": 0, "too_close_to_tell": 1}, "on_each_pair's_order": {"agree": 5, "disagree": 0, "too_close_to_tell": 1}, "mean_difference": -0.015, "mean_absolute_difference_as_percent_of_the_mean_size": 14.6, "mean_absolute_difference_in_changes_between_members_as_percent_of_their_mean_size": 34.3}, "r²SCAN against PBEsol": {"on_each_member's_sign": {"agree": 3, "disagree": 0}, "on_each_pair's_order": {"agree": 2, "disagree": 0, "too_close_to_tell": 1}, "mean_difference": -0.0567, "mean_absolute_difference_as_percent_of_the_mean_size": 12.1, "mean_absolute_difference_in_changes_between_members_as_percent_of_their_mean_size": 27.0}}}]}